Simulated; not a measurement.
{"formula": "Ag2ZnSnS4", "space_group": "I-4", "property": "shifts of the vibrations at Γ with pressure", "method": {"name": "harmonic modes at Γ, from force constants by perturbation theory in r²SCAN, in cells with 2% less and more volume, with the shape and atoms relaxed", "program": "The DFT code, with our own scripts for the modes and their slopes", "known_error": "In our tests on 14 insulators without moments, half of 62 measured slopes, all under 10 cm⁻¹ per GPa, were met within 0.4, and nine in ten within 1.1."}, "notes": ["A Grüneisen parameter is −d ln ν/d ln V, and a slope is that times the frequency over the bulk modulus, both at zero pressure and 0 K.", "Under 50 cm⁻¹ neither a Grüneisen parameter nor a slope counts as a value, since a small error in the forces can change them much.", "In our tests, two codes' Grüneisen parameters differed by up to 0.15 for lines above 170 cm⁻¹, and mostly by up to 0.4 for those from 90 to 150, and none under 90 was compared. For a line near 90 cm⁻¹ that pressure softens fast, they were −5.9 and −4.4.", "Polar modes are taken at their transverse frequencies.", "The values leave out spin–orbit coupling.", "The remaining notes are on the crystal's structure and ground state.", "r²SCAN puts Cu's and Ag's filled d levels too high, so such a compound's gap is typically 0.6 to 1.1 eV too narrow, and can close."], "values": {"highest_mode_slope_cm-1_per_GPa": 6.9, "highest_mode_gruneisen_parameter": 1.25, "least_gruneisen_parameter_of_modes_from_50_cm-1": 0.5, "modes": [{"frequency_cm-1": 32, "symmetry": "E", "allowed_in": "Raman and infrared", "gruneisen_parameter": null, "slope_cm-1_per_GPa": null, "kinetic_energy_and_motion": "Ag 81%"}, {"frequency_cm-1": 53, "symmetry": "B", "allowed_in": "Raman and infrared", "gruneisen_parameter": 0.5, "slope_cm-1_per_GPa": 0.5, "kinetic_energy_and_motion": "Ag 77%, Zn 16%"}, {"frequency_cm-1": 57, "symmetry": "B", "allowed_in": "Raman and infrared", "gruneisen_parameter": 0.7, "slope_cm-1_per_GPa": 0.7, "kinetic_energy_and_motion": "Ag 62%, Sn 25%"}, {"frequency_cm-1": 83, "symmetry": "E", "allowed_in": "Raman and infrared", "gruneisen_parameter": 0.7, "slope_cm-1_per_GPa": 0.9, "kinetic_energy_and_motion": "Ag 37%, Sn 30%, Zn 22%"}, {"frequency_cm-1": 133, "symmetry": "E", "allowed_in": "Raman and infrared", "gruneisen_parameter": 1.5, "slope_cm-1_per_GPa": 3.1, "kinetic_energy_and_motion": "Zn 38%, Ag 28%, Sn 21%"}, {"frequency_cm-1": 154, "symmetry": "B", "allowed_in": "Raman and infrared", "gruneisen_parameter": 0.8, "slope_cm-1_per_GPa": 2.1, "kinetic_energy_and_motion": "Zn 52%, Sn 25%"}, {"frequency_cm-1": 195, "symmetry": "B", "allowed_in": "Raman and infrared", "gruneisen_parameter": 1.65, "slope_cm-1_per_GPa": 5.2, "kinetic_energy_and_motion": "S 82%"}, {"frequency_cm-1": 212, "symmetry": "E", "allowed_in": "Raman and infrared", "gruneisen_parameter": 2.1, "slope_cm-1_per_GPa": 7.2, "kinetic_energy_and_motion": "S 84%"}, {"frequency_cm-1": 235, "symmetry": "A", "allowed_in": "Raman", "gruneisen_parameter": 1.64, "slope_cm-1_per_GPa": 6.3, "kinetic_energy_and_motion": "S 100%"}, {"frequency_cm-1": 270, "symmetry": "A", "allowed_in": "Raman", "gruneisen_parameter": 1.57, "slope_cm-1_per_GPa": 6.9, "kinetic_energy_and_motion": "S 100%"}, {"frequency_cm-1": 272, "symmetry": "E", "allowed_in": "Raman and infrared", "gruneisen_parameter": 1.81, "slope_cm-1_per_GPa": 8.0, "kinetic_energy_and_motion": "S 71%, Zn 22%; stretches Zn–S"}, {"frequency_cm-1": 293, "symmetry": "B", "allowed_in": "Raman and infrared", "gruneisen_parameter": 1.64, "slope_cm-1_per_GPa": 7.8, "kinetic_energy_and_motion": "S 87%; stretches Zn–S"}, {"frequency_cm-1": 334, "symmetry": "A", "allowed_in": "Raman", "gruneisen_parameter": 1.07, "slope_cm-1_per_GPa": 5.8, "kinetic_energy_and_motion": "S 100%; stretches Sn–S"}, {"frequency_cm-1": 339, "symmetry": "B", "allowed_in": "Raman and infrared", "gruneisen_parameter": 1.2, "slope_cm-1_per_GPa": 6.6, "kinetic_energy_and_motion": "S 83%, Sn 17%; stretches Sn–S"}, {"frequency_cm-1": 340, "symmetry": "E", "allowed_in": "Raman and infrared", "gruneisen_parameter": 1.25, "slope_cm-1_per_GPa": 6.9, "kinetic_energy_and_motion": "S 83%, Sn 16%; stretches Sn–S"}], "bulk_modulus_GPa": 62, "percent_change_of_axes_for_1_percent_of_volume": {"a": 0.3, "c": 0.41}}, "structure": {"cell": {"a": 5.818, "c": 10.861}, "sites": [["Ag", "2a", 0, 0, 0], ["Ag", "2c", 0, 0.5, 0.25], ["Zn", "2b", 0, 0, 0.5], ["Sn", "2d", 0, 0.5, 0.75], ["S", "8g", 0.2238, 0.2448, 0.6213]], "relaxed_in": "r²SCAN", "starting_structure": "a calculated one from the Alexandria database"}, "ground_state": {"method": "r²SCAN", "program": "dft", "energy_above_hull_meV_per_atom": 0, "magnetic_order": "none"}, "notes_on_the_results": {"notes": ["A separate calculation of its harmonic spectrum, by frozen waves, found no imaginary mode at its own wavevectors."]}, "run_times": {"this_property": ["r²SCAN relaxation in a fixed cell, 5 runs (8 atoms, 200 k-points): from 5 s (1 step) to 9 s (3 steps) on 16 vCPUs (AMD EPYC), summing to 36 s.", "r²SCAN DFPT Γ-point phonons with their ground state, 4 runs (8 atoms): from 23 s (128 k-points) to 2.8 min (576 k-points) on 16 vCPUs, summing to 4.9 min.", "Together these used 89 vCPU-minutes."]}}